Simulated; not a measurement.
{"formula": "Sc5O7", "space_group": "C2/m", "property": "orbital make-up of the electronic states", "method": {"name": "r²SCAN, with Löwdin's projections of the states", "program": "our DFT code", "known_error": "In our tests on 61 crystals, our DFT code and VASP agreed within 0.05 eV on a centre and 1 point on a share nine times in ten, but another choice of orbitals often changes a share by 10 to 60% of itself, and typically moves a centre by 0.1 eV, or by 0.3 for an early metal's d and 0.7 for a metal's p."}, "notes": ["Our DFT code projects the states on free atoms' orbitals, made orthogonal by Löwdin's method, and our own script averages over energy, so counts and shares are approximate.", "A shell's centre is the mean energy of the middle 80% of its filled states, over all its element's atoms, and its marks are the means around their 10% and 90% points. Its count includes its share of the bonds, so a formally empty shell has one too.", "What a shell has below the lowest energy that is counted, as in the 2s bands of N, O and F, is left out, so its count can be short.", "Energies are from the Fermi level, and states are counted down to −12 eV. A shell may have gaps between its marks, so its centre is a mean and needn't be a level. Weight in a distant band can pull a mark far out, and the centre too.", "Densities of states are of both spins, and are converged to about 5%, except beside narrow peaks and in dips. Those at the Fermi level are averaged over about 0.1 eV, so beside a steep edge they take in its tail.", "The rest of the states lies in shells that aren't named, such as most elements' outer s, or in no orbital, as between the atoms. Most metals' empty p shells aren't projected on, so their neighbours' counts and shares take in part of that weight.", "The d shell of Sc is wide enough to take in part of the neighbours' states, so its weight in the filled states and at the Fermi level can be too high."], "values": {"filled_shells": {"Sc 3d": {"electrons_per_atom": 1.3, "centre_eV": -6.0, "lower_mark_eV": -7.7, "upper_mark_eV": -1.4}, "O 2p": {"electrons_per_atom": 5.0, "centre_eV": -6.06, "lower_mark_eV": -7.6, "upper_mark_eV": -4.7}}, "states_at_the_fermi_level_per_eV_per_atom": 0.12, "mean_states_per_eV_per_atom_in_ranges_from_the_fermi_level": {"−1.5 to 0 eV": 0.056, "−0.3 to 0 eV": 0.12, "0 to 0.3 eV": 0.12, "0 to 1.5 eV": 0.37}, "shares_at_the_fermi_level_percent": {"Sc 3d": 90, "O 2p": 8, "the rest": 2}, "states_at_the_fermi_level_per_eV_per_atom_of_its_element": {"Sc 3d": 0.25, "O 2p": 0.016}}, "structure": {"cell": {"a": 10.108, "b": 3, "c": 8.972, "beta": 105.46}, "sites": [["Sc", "2a", 0, 0, 0], ["Sc", "4i", 0.109, 0, 0.4169], ["Sc", "4i", 0.3025, 0, 0.189], ["O", "2d", 0, 0.5, 0.5], ["O", "4i", 0.0447, 0, 0.7872], ["O", "4i", 0.2604, 0, 0.6422], ["O", "4i", 0.3428, 0, 0.9473]], "relaxed_in": "r²SCAN", "starting_structure": "a calculated one from the Alexandria database"}, "ground_state": {"method": "r²SCAN", "program": "our DFT code", "energy_above_hull_meV_per_atom": 57, "magnetic_order": "none"}, "notes_on_the_results": {"notes": ["Within 1.5 eV of the Fermi level the density of states, per eV and atom and averaged over about 0.1 eV, is highest (0.89) at the upper end of that range. Unaveraged, it is under 0.002, as in a gap or a very light band, from about −3.92 to −1.12 eV."]}, "run_times": {"this_property": ["Our DFT code, r²SCAN single point with density of states (12 atoms, 576 k-points, 4,232-point k-mesh for the density of states): 41 s on 16 vCPUs (AMD EPYC)."]}}